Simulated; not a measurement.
{"subject": "Diffusion of Ge in place of Al, with one Al vacancy, along the Σ3 (111)[1-10] symmetric tilt boundary of RhAl (CsCl type)", "series": ["Vacancies, alone or with a guest, diffusing along the Σ3 (111)[1-10] symmetric tilt boundary of RhAl (CsCl type), in which the moving element changes", "Diffusion of Ge in place of Al, with one Al vacancy, along grain boundaries of RhAl (CsCl type), in which the boundary changes"], "method": "Plane-wave PAW r²SCAN, at a cutoff of 450 eV, with no spin–orbit coupling, zero-point energy, tunnelling or entropy. The periodic cell has 112 sites and one defect, 8.4 Å from its images. Its size is fixed, as are the atoms at its second boundary, 12.4 Å away. The perfect crystal's cell has 128 sites, and meshes that are about as dense. A learned potential proposed the defect's forms and the hops between them, some of several atoms at once, within about 4.5 Å of the boundary. An optimiser of ours then relaxed on r²SCAN's forces the forms that might be lowest, and the forms and saddles of the lowest routes, aiming at 0.03 eV/Å, on 6 k-points and with a Gaussian smearing of 0.25 eV. Those runs had no spin. It passed by those of the host's hops that the potential, corrected by the case's DFT results, put about 0.3 eV or more under their route's top. Hops in which atoms pass from site to site in a ring round the cell, or that take an antisite about half its width from the rest of the defect, were left out. Each relaxed hop was traced from end to end, in steps that move no atom by more than about 1 Å, so a short one may have no points but its ends and its top. No frequencies were calculated. Each energy is a single point on 39 k-points, with a search for lower electronic states, extrapolated from a smearing of 0.15 eV. There the program solves a few k-points and interpolates to the rest, and the search's trials take a coarser mesh. The other methods are such single points on r²SCAN's deciding structures, on 39 k-points, scaled to their own volume of RhAl: PBEsol (360 eV, lengths × 0.9977) and RPBE (360 eV, lengths × 1.0142). Lengths, charges and moments are r²SCAN's. A route is a chain of hops that carries Ge on without end, at least partly along the named direction, and its migration barrier is its highest point over that defect's lowest form. A guest and its vacancy or extra atom travel together, within about half the cell's width, so routes on which they part are left out. Of the host's atoms only Al was sent from site to site, so forms and routes with antisites weren't sought, though any that turned up count. They could raise or lower the barrier. Each migration barrier counts from the lowest state in its own cell, so where the boundary binds the mover it can have a higher one than the crystal and still carry more.", "known_errors": "In random cases without a gap, a second search, twice as hard and on another potential, changed the easiest direction's value by 0.03 eV on average (2% of the mean value), and by over 0.1 eV in 4 of 32, and the other direction's by 0.02 eV on average (1% of the mean value), and by over 0.1 eV in 3 of 32. In tests, mostly of metals' grain boundaries, a new search in a cell of about twice the area changed the easiest direction's value by 0.15 eV on average (8% of the mean value), and by over 0.1 eV in 7 of 12, and the other direction's by 0.13 eV on average (6% of the mean value), and by over 0.1 eV in 3 of 11. One ordered boundary or interface at 0 K isn't a real one, which is more disordered and has many routes. ", "lab_check": "Too few measurements could be compared to pass or fail our migration barriers in conducting compounds. The mean error of r²SCAN was 1.56 eV for 3 loosely measured activation energies of guests in films of TiN (205% of their size, with all of ours too high). Such measurements disagree widely, and a film may have open gaps between its grains.", "clean_boundary": {"method": "r²SCAN", "crystal": "CsCl type", "sigma": 3, "disorientation_deg": 60.0, "energy_J_m2": 1.667, "excess_volume_A": 0.4, "work_of_separation_J_m2": 3.26, "roomiest_hole_radius_A": 2.08, "roomiest_hole_radius_in_the_bulk_A": 1.67, "repeat_in_coincidence_cells": 1, "found_by": "A search of 989 trials on interatomic potentials, ranked by the learned PET-MAD, varied the grains' slide, the boundary's number of atoms and its repeat, at the crystal's composition. r²SCAN relaxed the lowest candidates, and this is the lowest of those that ended soundly, or the simplest that ties with it."}, "in_the_perfect_crystal": [{"defect": "Ge in place of Al, with one Al vacancy", "searched": {"PET-MAD": {"starts": 20, "forms": 4, "paths": 5}, "r²SCAN": {"forms": 2, "paths": 2}}, "forms": [{"form": "A", "Ge": {"neighbours_A": {"Rh": [2.52, 2.52, 2.52, 2.52, 2.61, 2.61, 2.61, 2.61], "Al": [3.0, 3.0, 3.0, 3.0, 3.1]}, "next_atom_beyond_those_A": 4.11, "Voronoi_volume_A3": 13.4, "from_the_nearest_Al_site_A": 0.09, "Bader_charge_e": 0.38}, "emptiest_Al_site_before_it_was_emptied": {"neighbours_A": {"Rh": [2.58, 2.58, 2.58, 2.58, 2.58, 2.58, 2.58, 2.58], "Al": [2.98, 2.98, 2.98, 2.98, 2.98, 2.98]}, "next_atom_beyond_those_A": 4.21, "Voronoi_volume_A3": 13.2}, "nearest_atom_to_that_site_now_A": 2.58, "Ge_to_that_A": 2.89, "over_the_lowest_form_eV": {"r²SCAN": 0.0}}, {"form": "B", "Ge": {"neighbours_A": {"Rh": [2.54, 2.54, 2.56, 2.56, 2.57, 2.57, 2.58, 2.58], "Al": [3.0, 3.0, 3.0, 3.0, 3.03, 3.03]}, "next_atom_beyond_those_A": 4.19, "Voronoi_volume_A3": 13.1, "from_the_nearest_Al_site_A": 0.02, "Bader_charge_e": 0.39}, "emptiest_Al_site_before_it_was_emptied": {"neighbours_A": {"Rh": [2.58, 2.58, 2.58, 2.58, 2.58, 2.58, 2.58, 2.58], "Al": [2.98, 2.98, 2.98, 2.98, 2.98, 2.98]}, "next_atom_beyond_those_A": 4.21, "Voronoi_volume_A3": 13.2}, "nearest_atom_to_that_site_now_A": 2.59, "Ge_to_that_A": 4.19, "over_the_lowest_form_eV": {"r²SCAN": 0.3}}], "main_hops": [{"hop": 1, "between_forms": ["A", "A"], "atoms_that_move_A": [["Ge", 2.79]], "Ge_at_the_top": {"neighbours_A": {"Rh": [2.28, 2.28, 2.28, 2.28]}, "next_atom_beyond_those_A": 3.32, "Voronoi_volume_A3": 16.9, "Bader_charge_e": 0.66}, "top_over_its_two_ends_eV": {"r²SCAN": [1.78, 1.78]}, "top_over_the_lowest_form_eV": {"r²SCAN": 1.78}}, {"hop": 2, "between_forms": ["A", "B"], "atoms_that_move_A": [["Al", 2.87]], "Al_at_the_top": {"neighbours_A": {"Rh": [2.28, 2.28, 2.3, 2.3]}, "next_atom_beyond_those_A": 3.26, "Voronoi_volume_A3": 16.9, "Bader_charge_e": 2.04}, "top_over_its_two_ends_eV": {"r²SCAN": [2.36, 2.06]}, "top_over_the_lowest_form_eV": {"r²SCAN": 2.36}}], "lowest_route_in_any_direction": {"hops_in_a_repeat": 5, "repeat_A": 2.98, "highest_hop": 2, "migration_barrier_eV": {"r²SCAN": 2.36, "PBEsol": 2.28, "RPBE": 2.07}}}], "at_the_boundary": [{"defect": "Ge in place of Al, with one Al vacancy", "searched": {"PET-MAD": {"starts": 52, "forms": 28, "paths": 48}, "r²SCAN": {"forms": 5, "paths": 2, "further_tops_looked_at": 2}}, "forms": [{"form": "A", "Ge": {"height_A": 0.01, "neighbours_A": {"Rh": [2.49, 2.5, 2.5]}, "next_atom_beyond_those_A": 3.02, "Voronoi_volume_A3": 17.7, "from_the_nearest_Al_site_A": 1.21}, "emptiest_Al_site_before_it_was_emptied": {"height_A": 1.22, "neighbours_A": {"Al": [2.45, 2.85, 2.85, 2.85], "Rh": [2.46, 2.53, 2.53, 2.53, 2.72, 2.72, 2.72]}, "next_atom_beyond_those_A": 3.99, "Voronoi_volume_A3": 13.6}, "nearest_atom_to_that_site_now_A": 1.24, "Ge_to_that_A": 1.24, "over_the_lowest_form_eV": {"r²SCAN": 0.0}}, {"form": "B", "Ge": {"height_A": 1.16, "neighbours_A": {"Al": [2.4, 2.88, 2.9, 2.9], "Rh": [2.46, 2.52, 2.52, 2.54, 2.62, 2.63, 2.68]}, "next_atom_beyond_those_A": 3.87, "Voronoi_volume_A3": 13.2, "from_the_nearest_Al_site_A": 0.06}, "emptiest_Al_site_before_it_was_emptied": {"height_A": 1.22, "neighbours_A": {"Al": [2.45, 2.85, 2.85, 2.85], "Rh": [2.46, 2.53, 2.53, 2.53, 2.72, 2.72, 2.72]}, "next_atom_beyond_those_A": 3.99, "Voronoi_volume_A3": 13.6}, "nearest_atom_to_that_site_now_A": 1.48, "Ge_to_that_A": 4.21, "host_atoms_well_off_their_sites": 1, "over_the_lowest_form_eV": {"r²SCAN": 0.11}}, {"form": "C", "Ge": {"height_A": 0.27, "neighbours_A": {"Rh": [2.19, 2.32, 2.36]}, "next_atom_beyond_those_A": 2.63, "Voronoi_volume_A3": 14.2, "from_the_nearest_Al_site_A": 2.42}, "emptiest_Al_site_before_it_was_emptied": {"height_A": 1.22, "neighbours_A": {"Al": [2.45, 2.85, 2.85, 2.85], "Rh": [2.46, 2.53, 2.53, 2.53, 2.72, 2.72, 2.72]}, "next_atom_beyond_those_A": 3.99, "Voronoi_volume_A3": 13.6}, "nearest_atom_to_that_site_now_A": 2.02, "Ge_to_that_A": 2.42, "over_the_lowest_form_eV": {"r²SCAN": 2.04}}], "main_hops": [{"hop": 1, "between_forms": ["B", "C"], "atoms_that_move_A": [["Ge", 2.4]], "Ge_at_the_top": {"height_A": 0.48, "neighbours_A": {"Rh": [2.21, 2.33, 2.43, 2.5], "Al": [2.4]}, "next_atom_beyond_those_A": 2.82, "Voronoi_volume_A3": 15.0}, "top_over_its_two_ends_eV": {"r²SCAN": [2.06, 0.13]}, "top_over_the_lowest_form_eV": {"r²SCAN": 2.17}}], "lowest_route_along_[1-10]": {"hops_in_a_repeat": 8, "repeat_A": {"[1-10]": 2.1, "[11-2]": 3.65}, "highest_hop": 1, "migration_barrier_eV": {"r²SCAN": 2.17, "PBEsol": 2.11, "RPBE": 1.9}}, "lowest_route_along_[11-2]": {"hops_in_a_repeat": 8, "repeat_A": {"[1-10]": 2.1, "[11-2]": 3.65}, "highest_hop": 1, "migration_barrier_eV": {"r²SCAN": 2.17, "PBEsol": 2.11, "RPBE": 1.9}}}], "result": {"in the perfect crystal": {"migration_barrier_eV": {"r²SCAN": 2.36, "PBEsol": 2.28, "RPBE": 2.07}}, "along [1-10]": {"migration_barrier_eV": {"r²SCAN": 2.17, "PBEsol": 2.11, "RPBE": 1.9}}, "along [11-2]": {"migration_barrier_eV": {"r²SCAN": 2.17, "PBEsol": 2.11, "RPBE": 1.9}}, "segregation_energy_eV_negative_if_bound": {"r²SCAN": -1.32, "PBEsol": -1.4, "RPBE": -1.23}, "easiest_top_over_the_lowest_state_in_the_perfect_crystal_eV": {"r²SCAN": 0.85, "PBEsol": 0.72, "RPBE": 0.67}, "easiest_direction_less_the_perfect_crystal_eV": {"r²SCAN": -0.19, "PBEsol": -0.17, "RPBE": -0.17}, "agreement": "The methods agree on the sign. In r²SCAN, PBEsol and RPBE the migration barrier is lower along the boundary. They span 0.02 eV, or 11% of the largest.", "with_the_segregation_energy_counted": {"about": "That difference plus the segregation energy is the change in the activation energy of the flux that this defect carries, while it's dilute and in equilibrium with the perfect crystal. A strongly bound one soon fills its sites, and then gains less. Another defect may carry more.", "easiest_direction_less_the_perfect_crystal_eV": {"r²SCAN": -1.51, "PBEsol": -1.56, "RPBE": -1.4}, "agreement": "The methods agree on the sign. In r²SCAN, PBEsol and RPBE that flux has a lower activation energy along the boundary. They span 0.16 eV, or 10% of the largest."}, "log10_rates": {"about": "The common logarithm of (kT/h) exp(−E/kT), per second, with that migration barrier as E. The prefactor is assumed, and entropies and correlation are left out, so it may be off by a few powers of ten. It's for a defect that is already there.", "at_100_C": {"easiest direction": {"r²SCAN": -16.4, "PBEsol": -15.6, "RPBE": -12.8, "spread": 3.6}, "perfect crystal": {"r²SCAN": -19.0, "PBEsol": -17.9, "RPBE": -15.1, "spread": 3.9}}, "at_400_C": {"easiest direction": {"r²SCAN": -3.1, "PBEsol": -2.7, "RPBE": -1.1, "spread": 2.0}, "perfect crystal": {"r²SCAN": -4.5, "PBEsol": -3.9, "RPBE": -2.4, "spread": 2.1}}}}, "structures": {"of": "Ge in place of Al, with one Al vacancy, at the boundary, relaxed in r²SCAN", "cell_A": [[8.4246, 0.0, 0.0], [4.2123, 7.2959, 0.0], [0.0, 0.0, 24.8671]], "boundary_at_z_A": 12.43, "symbols": "Rh Rh Rh Rh Rh Rh Rh Rh Rh Rh Rh Rh Al Al Al Al Al Al Al Al Rh Rh Rh Rh Rh Rh Rh Rh Rh Rh Rh Rh Rh Rh Rh Rh Rh Rh Rh Rh Rh Rh Rh Rh Rh Rh Rh Rh Rh Rh Rh Rh Rh Rh Rh Rh Rh Rh Rh Rh Rh Rh Rh Rh Al Al Al Al Al Al Al Al Al Al Al Al Al Al Al Al Al Al Al Al Al Al Al Al Al Al Al Al Al Al Al Al Al Al Al Al Al Al Al Al Al Al Al Al Al Al Ge", "lowest_form_A": [[2.11, 1.22, 0.0], [4.21, 2.43, 1.93], [4.21, 2.43, 22.93], [4.21, 4.86, 0.0], [6.32, 6.08, 1.93], [6.32, 6.08, 22.93], [6.32, 1.22, 0.0], [8.43, 2.43, 1.93], [8.43, 2.43, 22.93], [8.43, 4.86, 0.0], [10.53, 6.08, 1.93], [10.53, 6.08, 22.93], [0.0, 0.0, 1.22], [0.0, 0.0, 23.64], [2.11, 3.65, 1.22], [2.11, 3.65, 23.64], [4.21, 0.0, 1.22], [4.21, 0.0, 23.64], [6.32, 3.65, 1.22], [6.32, 3.65, 23.64], [0.0, 0.0, 3.7], [2.1, 1.21, 5.39], [4.21, 2.43, 7.11], [0.0, -0.01, 8.82], [2.08, 1.19, 10.58], [4.21, 2.43, 12.43], [2.07, 1.19, 14.29], [-0.0, -0.0, 16.05], [4.21, 2.43, 17.75], [2.1, 1.21, 19.48], [0.0, 0.0, 21.17], [2.11, 3.65, 3.69], [4.21, 4.87, 5.39], [6.32, 6.07, 7.1], [2.11, 3.64, 8.79], [4.21, 4.9, 10.58], [6.37, 6.05, 12.43], [4.21, 4.9, 14.29], [2.11, 3.64, 16.08], [6.32, 6.07, 17.76], [4.21, 4.86, 19.48], [2.11, 3.65, 21.18], [4.21, 0.0, 3.69], [6.32, 1.21, 5.39], [8.43, 2.44, 7.1], [4.21, -0.0, 8.78], [6.35, 1.19, 10.58], [8.42, 2.5, 12.43], [6.35, 1.19, 14.29], [4.21, -0.0, 16.08], [8.42, 2.43, 17.76], [6.32, 1.21, 19.48], [4.21, 0.0, 21.18], [6.32, 3.65, 3.69], [8.43, 4.86, 5.38], [10.53, 6.07, 7.1], [6.32, 3.64, 8.79], [8.43, 4.86, 10.52], [10.48, 6.05, 12.43], [8.42, 4.86, 14.34], [6.32, 3.64, 16.08], [10.52, 6.07, 17.76], [8.42, 4.86, 19.49], [6.32, 3.65, 21.18], [2.11, 1.22, 2.72], [4.21, 2.43, 4.5], [0.0, -0.0, 6.28], [2.1, 1.21, 8.01], [4.21, 2.43, 9.78], [4.21, 2.43, 15.08], [2.1, 1.21, 16.86], [-0.0, -0.0, 18.58], [4.21, 2.43, 20.36], [2.11, 1.22, 22.14], [4.21, 4.86, 2.72], [6.32, 6.08, 4.5], [2.11, 3.64, 6.24], [4.21, 4.87, 8.01], [6.29, 6.09, 9.76], [2.11, 3.64, 11.22], [2.11, 3.64, 13.65], [6.29, 6.09, 15.11], [4.21, 4.87, 16.86], [2.11, 3.64, 18.63], [6.32, 6.08, 20.37], [4.21, 4.86, 22.14], [6.32, 1.22, 2.72], [8.43, 2.43, 4.5], [4.21, 0.0, 6.24], [6.33, 1.21, 8.01], [8.43, 2.39, 9.76], [4.21, 0.0, 11.22], [4.21, 0.0, 13.65], [8.42, 2.39, 15.11], [6.33, 1.21, 16.86], [4.21, 0.0, 18.63], [8.42, 2.43, 20.37], [6.32, 1.22, 22.14], [8.43, 4.86, 2.72], [10.53, 6.08, 4.5], [6.32, 3.64, 6.24], [8.43, 4.86, 7.98], [10.56, 6.09, 9.76], [6.31, 3.64, 11.22], [6.31, 3.64, 13.65], [10.56, 6.09, 15.11], [8.42, 4.86, 16.88], [6.32, 3.64, 18.63], [10.53, 6.08, 20.37], [8.42, 4.86, 22.15], [-0.0, 0.0, 12.45]], "top_of_the_easiest_route_A": [[2.11, 1.22, 0.0], [4.21, 2.43, 1.93], [4.21, 2.43, 22.93], [4.21, 4.86, 0.0], [6.32, 6.08, 1.93], [6.32, 6.08, 22.93], [6.32, 1.22, 0.0], [8.43, 2.43, 1.93], [8.43, 2.43, 22.93], [8.43, 4.86, 0.0], [10.53, 6.08, 1.93], [10.53, 6.08, 22.93], [0.0, 0.0, 1.22], [0.0, 0.0, 23.64], [2.11, 3.65, 1.22], [2.11, 3.65, 23.64], [4.21, 0.0, 1.22], [4.21, 0.0, 23.64], [6.32, 3.65, 1.22], [6.32, 3.65, 23.64], [0.02, -0.03, 3.69], [2.14, 1.16, 5.37], [4.26, 2.34, 7.09], [0.04, -0.11, 8.81], [2.12, 1.16, 10.6], [4.28, 2.45, 12.46], [2.03, 1.37, 14.31], [-0.05, 0.09, 16.05], [4.17, 2.51, 17.78], [2.07, 1.27, 19.49], [-0.02, 0.03, 21.18], [2.12, 3.62, 3.69], [4.24, 4.81, 5.33], [6.37, 6.0, 7.08], [2.13, 3.55, 8.79], [4.35, 4.58, 10.17], [6.35, 6.1, 12.5], [4.11, 4.97, 14.3], [2.06, 3.75, 16.04], [6.27, 6.16, 17.78], [4.18, 4.92, 19.5], [2.09, 3.68, 21.18], [4.23, -0.03, 3.68], [6.35, 1.16, 5.37], [8.48, 2.34, 7.07], [4.27, -0.11, 8.77], [6.37, 1.1, 10.57], [8.25, 2.61, 12.52], [6.24, 1.33, 14.42], [4.14, 0.1, 16.12], [8.38, 2.51, 17.77], [6.29, 1.27, 19.5], [4.19, 0.03, 21.18], [6.34, 3.62, 3.68], [8.46, 4.81, 5.37], [10.56, 6.01, 7.08], [6.43, 3.51, 8.72], [8.47, 4.8, 10.58], [10.23, 6.27, 12.65], [8.37, 4.96, 14.36], [6.24, 3.76, 16.11], [10.49, 6.16, 17.78], [8.4, 4.92, 19.49], [6.3, 3.68, 21.18], [2.11, 1.2, 2.73], [4.23, 2.38, 4.5], [0.04, -0.06, 6.27], [2.13, 1.13, 8.04], [4.21, 2.22, 9.76], [-0.08, 0.37, 13.51], [4.13, 2.57, 15.11], [2.05, 1.31, 16.88], [-0.04, 0.07, 18.62], [4.19, 2.47, 20.38], [2.1, 1.23, 22.15], [4.22, 4.85, 2.7], [6.34, 6.04, 4.49], [2.13, 3.57, 6.27], [4.25, 4.8, 7.81], [6.37, 6.04, 9.76], [2.02, 3.69, 13.0], [6.25, 6.19, 15.12], [4.15, 4.95, 16.9], [2.07, 3.71, 18.6], [6.29, 6.12, 20.38], [4.2, 4.88, 22.15], [6.33, 1.2, 2.72], [8.45, 2.39, 4.5], [4.24, -0.06, 6.23], [6.38, 1.11, 8.01], [8.5, 2.33, 9.82], [4.2, -0.06, 11.23], [4.08, 0.17, 13.68], [8.37, 2.58, 15.15], [6.27, 1.3, 16.91], [4.17, 0.07, 18.65], [8.4, 2.47, 20.38], [6.31, 1.23, 22.15], [8.43, 4.85, 2.72], [10.55, 6.04, 4.49], [6.36, 3.57, 6.22], [8.49, 4.75, 8.01], [10.6, 5.94, 9.81], [6.35, 3.52, 11.17], [6.26, 3.74, 13.65], [10.46, 6.17, 15.18], [8.38, 4.95, 16.89], [6.28, 3.72, 18.64], [10.51, 6.12, 20.38], [8.42, 4.88, 22.15], [-0.22, -1.45, 11.96]]}, "run_times": ["search for forms and paths on the learned potential PET-MAD (111 atoms): 687 s on 16 vCPUs (AMD EPYC 9755).", "force constants on the learned potential PET-MAD, from which DFT's optimiser starts, 4 runs (111 atoms): 34 to 80 s each on 8 vCPUs (AMD EPYC 9755).", "r²SCAN relaxations of forms, paths and saddles in the DFT code, 4 runs (111 atoms): 12 to 56 s each on one H100.", "search for forms and paths on the learned potential PET-MAD, 7 runs (111 to 127 atoms): 1 to 139 s each on 8 vCPUs (AMD EPYC 9755).", "r²SCAN single point, with a search for lower electronic states, in the DFT code, 5 runs (111 to 112 atoms): 672 to 907 s each on 8 vCPUs (AMD EPYC 9755, Intel Xeon).", "PBEsol stresses of the perfect crystal, for its lattice, in the DFT code (2 atoms): 10 s on 16 vCPUs (AMD EPYC).", "PBEsol single point, with a search for lower electronic states, in the DFT code, 3 runs (111 to 112 atoms): 338 to 384 s each on 8 vCPUs (AMD EPYC 9755, Intel Xeon).", "RPBE stresses of the perfect crystal, for its lattice, in the DFT code (2 atoms): 8 s on 16 vCPUs (AMD EPYC).", "RPBE single point, with a search for lower electronic states, in the DFT code, 3 runs (111 to 112 atoms): 334 to 489 s each on 8 vCPUs (AMD EPYC, AMD EPYC 9755).", "r²SCAN relaxations of forms, paths and saddles in the DFT code, 4 runs (127 atoms): 301 to 530 s each on 8 vCPUs (AMD EPYC 9755).", "r²SCAN single point, with a search for lower electronic states, in the DFT code, 4 runs (127 atoms): 30 to 40 s each on one H100.", "PBEsol single point, with a search for lower electronic states, in the DFT code, 2 runs (127 atoms): 22 to 27 s each on one H100.", "RPBE single point, with a search for lower electronic states, in the DFT code, 2 runs (127 atoms): 18 s each on one H100.", "r²SCAN single point, with a search for lower electronic states, in the DFT code (128 atoms): 207 s on 16 vCPUs (AMD EPYC).", "PBEsol single point, with a search for lower electronic states, in the DFT code (128 atoms): 87 s on 16 vCPUs (AMD EPYC).", "RPBE single point, with a search for lower electronic states, in the DFT code (128 atoms): 80 s on 16 vCPUs (AMD EPYC)."]}